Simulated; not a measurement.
{"material": "amorphous SiO₂/largely crystalline HfO₂ with an oxide layer of 75% Ba and 25% Tb", "family": "dipole layers between amorphous silica and largely crystalline hafnia", "design": {"dopant": "Tb", "codopant": "Ba", "share": 75}, "added_cations_1e14_per_cm2": {"Ba": 5.44, "Tb": 1.81}, "method": "Learned potentials made this structure. NEP89 quenched the two films, and PET-MAD relaxed them, and then, with every mass set to 25 u, melted the middle of the stack at 5000 K, held it at 3200 K for 4.5 ps, cooled it to 1400 K in 9 ps and then to 100 K, and relaxed it. r²SCAN in our DFT code at 500 eV (PAW, Γ point, dipole correction) then relaxed it for up to 12 steps, towards 0.12 eV/Å. Atoms tagged 0 stayed where the potentials put them, and those tagged 2 moved as one body. The undoped stacks' and crystalline oxides' values were calculated beforehand in our DFT code, with the same PAW files. A threshold shift is the vacuum step of a blank, which is the same stack with a layer of HfO₂, less this stack's. The learned potential is poor for open 4f shells, so it melted Y in place of Tb, and only the DFT relaxation tells the two apart. There Tb is trivalent, with its 4f electrons held in the core, so their levels are left out of the gap.", "check_against_measurements": "This method missed its check: for six elements, differences between mean shifts were 0.32 V off, where 0.25 was allowed and predicting no change gives 0.44. That supports a large change's direction, and not its size. The other quantities are unchecked. No measured shift was compared for Ba. No measured shift was compared for Tb.", "limits": "There is no silicon channel, gate metal or fixed charge, and the layer was put at the interface by hand. The potentials have no explicit long-range electrostatics. PET-MAD's energies favour large dipoles more than r²SCAN's do, so it probably exaggerates differences between layers. The slab's free faces can set its gap. The melt's height is fixed by an assumed volume for each oxide, which the added thickness mostly repeats.", "note": "This is one small glass. Its step scatters from glass to glass by 0.6 to 1.2 V, depending on the layer, so only the mean of many is a prediction. A state's shares are as our DFT code divides it among the atoms, and another division would give other shares.", "caution": "Some of these results are doubtful; see the notes after them.", "zero_of_the_shifts": "The blank only adds HfO₂ to HfO₂, which should shift nothing, yet its vacuum step lies 0.26 ± 0.05 V from that of the stack with no layer, for an unknown cause. So the zero of these shifts is unsure by about that much, and those from the blank were mostly more negative than the measured ones.", "threshold_shift_of_all_cells_V": {"mean": -1.059, "standard_error": 0.084, "cells": 127, "mean_from_the_stack_with_no_layer": -0.798}, "r2SCAN": {"vacuum_step_hafnia_less_silica_eV": 0.397, "slab_gap_eV": 3.554, "highest_filled_state_shares": {"O": 0.94, "Si": 0.0, "Hf": 0.03, "Tb": 0.01, "Ba": 0.01}, "lowest_empty_state_shares": {"O": 0.61, "Si": 0.32, "Hf": 0.0, "Tb": 0.0, "Ba": 0.07}, "threshold_shift_V": -2.087, "largest_force_left_eV_per_angstrom": 0.075, "dopants": {"Ba": {"effective_coordination_number": 5.4, "oxygen_bond_angstrom": 2.713, "share_of_its_oxygens_on_Si": 0.58, "share_of_its_oxygens_on_Hf": 0.42}, "Tb": {"effective_coordination_number": 5.58, "oxygen_bond_angstrom": 2.276, "share_of_its_oxygens_on_Si": 0.1, "share_of_its_oxygens_on_Hf": 0.8}}, "Si_O_Si_bridges": 44, "oxygens_on_one_Si": 8, "O_O_bonds": 0}, "structure_from_the_learned_potentials": {"cell_angstrom": [10.5, 10.5, 29.0], "elements": "O O O O O O O O O Si O O Si Si O Si Si Si O O O O O O O Si O O O O O Si O O O O O O O O O O Si Si Si O Si O O O Si O O O Si Si O O Si Si Si O Si O Si Si O O Si O Si Si O Hf O O O O O O O Hf Hf O O O Hf Hf O Hf O O O Hf Hf O Hf O O O Hf O O O O O O Hf O O O O Hf O O Hf O Hf Hf O O O O Hf O Hf O O O O O Hf O Hf Hf O Hf Hf O Hf O Hf O O O Tb O Ba Ba Ba Tb O Ba Ba O O O Ba O O O", "tags": "10010001001010111010110111011000110111100011001000000010111011111011000022212112122111212112221111111212121121222111112212211211122222122122212211111111111111111", "positions_angstrom": [[1.431, 1.117, 10.376], [7.977, 2.748, 6.664], [0.426, 9.484, 7.246], [2.343, 0.087, 12.716], [2.584, 2.646, 5.536], [4.185, 0.449, 5.998], [9.515, 9.741, 5.06], [2.031, 6.403, 9.757], [2.039, 4.202, 7.563], [7.746, 1.691, 7.859], [1.333, 3.29, 14.697], [6.371, 1.012, 7.403], [2.312, 0.36, 9.189], [0.568, 9.525, 5.62], [5.475, 5.841, 10.751], [5.246, 4.9, 9.447], [2.595, 7.954, 10.211], [9.56, 9.828, 8.034], [6.294, 9.964, 10.07], [1.297, 8.131, 5.122], [8.456, 6.083, 9.998], [3.889, 0.353, 9.588], [8.597, 4.931, 5.422], [8.556, 8.21, 11.663], [7.435, 1.938, 9.453], [10.481, 2.446, 14.405], [0.085, 3.268, 6.034], [7.367, 6.174, 12.527], [4.352, 9.226, 13.602], [8.351, 9.051, 7.278], [9.152, 0.88, 7.864], [5.559, 10.349, 6.656], [1.935, 8.58, 14.395], [10.0, 6.059, 12.226], [2.138, 6.81, 7.298], [1.923, 9.24, 9.395], [9.544, 9.446, 9.582], [5.772, 1.535, 11.522], [10.326, 1.149, 15.404], [9.245, 4.48, 8.006], [2.243, 1.184, 7.689], [7.773, 6.522, 7.374], [8.658, 6.561, 11.566], [2.834, 9.015, 13.14], [9.147, 3.828, 6.498], [1.614, 5.299, 5.24], [4.918, 2.953, 11.582], [8.038, 7.598, 5.037], [1.598, 0.23, 5.287], [6.657, 4.666, 8.633], [1.607, 3.85, 6.044], [4.051, 5.562, 8.556], [10.165, 6.702, 6.402], [6.602, 9.758, 5.516], [6.898, 0.877, 10.568], [1.216, 6.734, 5.963], [3.607, 2.982, 12.45], [4.865, 5.952, 13.43], [4.877, 9.557, 9.425], [2.69, 1.112, 6.119], [5.889, 5.506, 12.308], [2.415, 8.052, 11.82], [9.157, 9.598, 11.142], [4.193, 8.202, 9.968], [1.05, 0.68, 11.957], [8.066, 5.465, 8.554], [4.716, 3.469, 10.03], [8.166, 0.37, 11.458], [8.619, 6.443, 6.001], [5.19, 9.317, 7.887], [2.451, 5.576, 8.311], [8.099, 9.102, 5.667], [5.643, 3.905, 22.146], [4.173, 7.406, 23.533], [2.878, 2.159, 23.908], [4.296, 5.692, 19.851], [5.32, 9.155, 23.959], [6.973, 5.63, 20.284], [10.128, 9.168, 16.777], [8.173, 3.907, 21.956], [9.648, 3.602, 18.13], [6.76, 5.655, 22.437], [1.509, 2.158, 22.433], [1.858, 2.143, 20.338], [9.618, 2.22, 20.285], [9.745, 5.834, 16.399], [1.51, 9.157, 22.431], [8.732, 0.222, 16.522], [0.071, 2.155, 23.96], [3.276, 0.437, 19.794], [7.088, 7.438, 18.324], [2.878, 9.16, 23.906], [2.877, 5.661, 23.907], [4.173, 0.405, 23.536], [8.347, 3.844, 19.823], [4.285, 9.137, 20.096], [3.223, 3.948, 19.713], [4.75, 2.095, 16.002], [0.003, 9.93, 11.954], [7.017, 3.927, 18.312], [5.75, 9.081, 18.707], [2.923, 7.407, 21.949], [1.785, 9.22, 20.289], [5.318, 5.655, 23.959], [4.326, 2.184, 19.645], [8.127, 5.658, 23.912], [7.09, 2.044, 20.183], [5.605, 2.212, 17.787], [0.393, 3.908, 22.147], [7.455, 1.957, 16.568], [0.394, 7.408, 22.146], [0.072, 9.157, 23.959], [9.424, 7.407, 23.539], [9.795, 0.638, 18.372], [9.522, 8.951, 19.76], [5.796, 5.684, 18.338], [7.359, 10.347, 18.133], [0.563, 9.295, 18.538], [4.172, 3.904, 23.537], [8.173, 0.407, 21.954], [7.0, 9.189, 20.362], [8.129, 2.159, 23.913], [8.175, 7.406, 21.954], [0.513, 2.215, 18.828], [1.61, 7.554, 18.267], [6.76, 2.157, 22.439], [1.814, 5.665, 20.244], [1.841, 0.485, 18.271], [9.073, 3.236, 14.431], [2.923, 0.407, 21.95], [5.645, 0.407, 22.146], [9.426, 0.406, 23.537], [0.394, 0.407, 22.142], [1.508, 5.658, 22.433], [3.062, 7.374, 19.757], [5.32, 2.156, 23.963], [6.761, 9.156, 22.436], [8.339, 0.443, 19.863], [5.647, 7.406, 22.145], [9.423, 3.906, 23.54], [8.129, 9.159, 23.911], [8.288, 7.326, 19.907], [2.92, 3.907, 21.952], [0.07, 5.657, 23.961], [6.294, 5.501, 16.336], [0.475, 5.559, 18.149], [4.493, 4.041, 17.936], [2.595, 0.462, 15.662], [3.782, 4.327, 15.336], [5.961, 7.766, 14.943], [8.273, 4.242, 16.331], [9.444, 5.727, 19.677], [10.089, 7.734, 14.639], [1.44, 4.428, 12.121], [7.759, 9.773, 15.123], [1.814, 3.751, 18.241], [4.547, 7.5, 18.078], [6.618, 1.432, 14.146], [4.693, 0.239, 18.089], [0.348, 1.918, 12.759], [6.083, 3.867, 12.331]]}, "structure_after_r2SCAN": {"cell_angstrom": [10.5, 10.5, 29.0], "elements": "O O O O O O O O O Si O O Si Si O Si Si Si O O O O O O O Si O O O O O Si O O O O O O O O O O Si Si Si O Si O O O Si O O O Si Si O O Si Si Si O Si O Si Si O O Si O Si Si O Hf O O O O O O O Hf Hf O O O Hf Hf O Hf O O O Hf Hf O Hf O O O Hf O O O O O O Hf O O O O Hf O O Hf O Hf Hf O O O O Hf O Hf O O O O O Hf O Hf Hf O Hf Hf O Hf O Hf O O O Tb O Ba Ba Ba Tb O Ba Ba O O O Ba O O O", "tags": "10010001001010111010110111011000110111100011001000000010111011111011000022212112122111212112221111111212121121222111112212211211122222122122212211111111111111111", "positions_angstrom": [[1.464, 1.125, 10.23], [7.977, 2.748, 6.664], [0.426, 9.484, 7.246], [2.574, 0.065, 12.426], [2.584, 2.646, 5.536], [4.185, 0.449, 5.998], [9.515, 9.741, 5.06], [2.038, 6.399, 9.734], [2.039, 4.202, 7.563], [7.746, 1.691, 7.859], [1.686, 3.386, 14.557], [6.371, 1.012, 7.403], [2.366, 0.332, 9.135], [0.568, 9.525, 5.62], [5.528, 5.89, 10.689], [5.251, 4.905, 9.439], [2.632, 7.935, 10.172], [9.56, 9.828, 8.034], [6.347, 9.955, 10.05], [1.297, 8.131, 5.122], [8.479, 6.147, 9.949], [3.936, 0.349, 9.556], [8.597, 4.931, 5.422], [8.688, 8.248, 11.665], [7.444, 1.952, 9.441], [10.884, 2.514, 14.181], [0.085, 3.268, 6.034], [7.462, 6.214, 12.45], [4.654, 9.21, 13.196], [8.351, 9.051, 7.278], [9.152, 0.88, 7.864], [5.559, 10.349, 6.656], [2.306, 8.755, 14.316], [10.122, 6.081, 12.094], [2.138, 6.81, 7.298], [1.977, 9.216, 9.347], [9.6, 9.448, 9.575], [5.845, 1.546, 11.508], [10.783, 1.177, 15.092], [9.245, 4.48, 8.006], [2.243, 1.184, 7.689], [7.773, 6.522, 7.374], [8.76, 6.597, 11.508], [3.095, 9.036, 12.96], [9.147, 3.828, 6.498], [1.614, 5.299, 5.24], [5.008, 2.961, 11.592], [8.038, 7.598, 5.037], [1.598, 0.23, 5.287], [6.657, 4.666, 8.633], [1.607, 3.85, 6.044], [4.051, 5.562, 8.556], [10.165, 6.702, 6.402], [6.602, 9.758, 5.516], [6.941, 0.868, 10.551], [1.216, 6.734, 5.963], [3.752, 2.973, 12.525], [4.942, 6.018, 13.319], [4.915, 9.55, 9.435], [2.69, 1.112, 6.119], [5.983, 5.558, 12.228], [2.454, 7.985, 11.781], [9.264, 9.644, 11.142], [4.231, 8.187, 9.951], [1.24, 0.716, 11.817], [8.066, 5.465, 8.554], [4.718, 3.492, 10.056], [8.241, 0.397, 11.412], [8.619, 6.443, 6.001], [5.19, 9.317, 7.887], [2.451, 5.576, 8.311], [8.099, 9.102, 5.667], [6.286, 3.993, 21.713], [4.816, 7.494, 23.1], [3.52, 2.247, 23.475], [4.922, 5.822, 19.47], [5.962, 9.243, 23.526], [7.614, 5.746, 19.864], [10.54, 9.153, 16.484], [8.815, 3.995, 21.523], [10.275, 3.709, 17.71], [7.402, 5.743, 22.004], [2.152, 2.246, 22.0], [2.474, 2.239, 19.893], [10.252, 2.321, 19.859], [10.35, 5.929, 15.944], [2.153, 9.245, 21.998], [9.237, 0.233, 16.195], [0.714, 2.243, 23.527], [3.892, 0.526, 19.371], [7.706, 7.543, 17.906], [3.521, 9.248, 23.473], [3.519, 5.749, 23.474], [4.816, 0.493, 23.103], [9.001, 3.956, 19.404], [4.904, 9.217, 19.705], [3.837, 4.055, 19.322], [5.35, 2.22, 15.707], [0.109, 10.032, 11.928], [7.641, 4.069, 17.928], [6.359, 9.168, 18.33], [3.566, 7.495, 21.516], [2.409, 9.321, 19.842], [5.961, 5.743, 23.526], [4.942, 2.278, 19.292], [8.77, 5.746, 23.48], [7.713, 2.132, 19.7], [6.25, 2.316, 17.493], [1.036, 3.996, 21.714], [8.037, 2.036, 16.297], [1.037, 7.496, 21.713], [0.714, 9.245, 23.526], [10.067, 7.495, 23.106], [10.422, 0.728, 17.961], [10.169, 9.059, 19.372], [6.419, 5.806, 17.994], [7.959, 10.412, 17.782], [1.182, 9.391, 18.107], [4.815, 3.992, 23.104], [8.816, 0.495, 21.521], [7.637, 9.262, 19.949], [8.772, 2.247, 23.481], [8.817, 7.494, 21.522], [1.132, 2.311, 18.389], [2.233, 7.652, 17.828], [7.403, 2.245, 22.006], [2.44, 5.744, 19.798], [2.462, 0.581, 17.815], [9.478, 3.296, 14.111], [3.566, 0.495, 21.517], [6.288, 0.495, 21.714], [10.068, 0.494, 23.104], [1.037, 0.495, 21.71], [2.151, 5.746, 22.0], [3.672, 7.478, 19.334], [5.962, 2.244, 23.53], [7.404, 9.244, 22.003], [8.989, 0.539, 19.461], [6.29, 7.494, 21.713], [10.066, 3.994, 23.107], [8.771, 9.247, 23.479], [8.931, 7.449, 19.483], [3.563, 3.995, 21.519], [0.713, 5.745, 23.528], [6.855, 5.624, 15.958], [1.107, 5.651, 17.694], [5.142, 4.141, 17.629], [3.169, 0.724, 15.236], [4.164, 4.398, 15.268], [6.298, 7.89, 14.701], [8.82, 4.4, 15.977], [10.072, 5.842, 19.216], [10.426, 7.886, 14.331], [1.757, 4.697, 12.231], [8.216, 9.849, 14.781], [2.472, 3.836, 17.776], [5.147, 7.605, 17.645], [7.224, 1.675, 13.921], [5.326, 0.338, 17.728], [0.707, 2.038, 12.567], [6.204, 3.92, 12.233]]}, "notes_on_the_results": {"known_limit": "Where our DFT code holds a lanthanide's 4f shell in the core, it uses pslibrary's PAW files with an added f projector. That projector was set by agreement with VASP, so a repeat in VASP isn't wholly independent. "}, "run_times": ["melt and quench of 2 cells with the learned potential PET-MAD, 64 runs (161 atoms): 2,252 to 5,806 s each on 4 vCPUs (AMD EPYC, Intel Xeon).", "r²SCAN relaxation in our DFT code, 127 runs (161 atoms): 147 to 1,047 s each on 16 vCPUs (AMD EPYC, Intel Xeon).", "HSE06 single point in our DFT code, 4 runs (161 atoms): 501 to 868 s each on 16 vCPUs (AMD EPYC, Intel Xeon)."]}